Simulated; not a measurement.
{"formula": "CdCl2", "space_group": "R-3m", "property": "the electronic and static permittivities, Born charges and optical vibrations at Γ", "method": {"name": "the dielectric response, starting from the crystal as relaxed in r²SCAN+D3", "program": "our DFT code", "run_in": "r²SCAN+D3", "as_run": ["Our DFT code calculated the response to a field and the vibrations at Γ by perturbation theory in r²SCAN+D3, for the relaxed crystal."], "by_quantity": ["birefringence: r²SCAN+D3, of the electrons alone, at long wavelengths; in size", "refractive index: r²SCAN+D3, of the electrons alone, at long wavelengths"], "in_general": "Perturbation theory gives the electronic permittivity and, except in most magnets, the Born charges. Where it can't take the ground state's functional, another stands in. Harmonic vibrations give the ions' part. Against measurements, r²SCAN's electronic permittivity was typically 5% off (HSE06's 2%), at worst 31% high or 66% low, and the top frequency 3%. Across 120 crystals, r²SCAN's static permittivity was typically 4% off below 20, and 21% above. Our DFT code gives the electrons' response and force constants. A repeat uses VASP. Our own scripts take slopes where runs give only forces or Berry phases, impose symmetry and sum rules, find the modes, and apply Gonze and Lee's formulas."}, "notes": ["Our DFT code calculated the response to a field and the vibrations at Γ by perturbation theory in r²SCAN+D3, for the relaxed crystal."], "structure": {"cell": {"a": 3.84, "c": 17.501}, "sites": [["Cd", "3a", 0, 0, 0], ["Cl", "6c", 0, 0, 0.2515]], "relaxed_in": "r²SCAN+D3", "starting_structure": "a measured one from the Crystallography Open Database"}, "values": {"electronic_permittivity": 3.26, "static_permittivity": 6.4, "refractive_index": 1.806, "birefringence": 0.15, "lowest_optical_vibration_at_Γ_in_cm⁻¹": 135, "highest_vibration_at_Γ_without_the_longitudinal_shift_in_cm⁻¹": 232, "highest_vibration_at_Γ_with_the_longitudinal_shift_in_cm⁻¹": 237}, "notes_on_the_results": {"notes": ["Electronic permittivity ε∞, with the ions held: 3.44 in the plane of a and b and 2.91 along c, with a mean of 3.26. Well below the gap and above the vibrations, the mean gives a refractive index of 1.806, and the birefringence is 0.150, with the lower index for a field along c.", "Born charges in e, as means over directions: Cd +2.28 (principal values +1.61, +2.61 and +2.61), Cl −1.14 (principal values −1.31, −1.31 and −0.81).", "Static permittivity, with the ions free and the cell held: 7.65 in the plane of a and b and 3.83 along c, with a mean of 6.38. Of the 3.12 that the ions add to the mean, 2.81 comes from the vibration at 157 cm⁻¹ (kinetic energy 61% Cl and 39% Cd) and 0.31 from that at 207 cm⁻¹ (61% Cl and 39% Cd). The polar vibrations' mean frequency, weighted by what each adds and taken over inverse squares, is 160 cm⁻¹.", "Optical vibrations at Γ, without the longitudinal shift, in cm⁻¹: 135 (×2), 157* (×2), 207*, 232. Those marked * are infrared-active. The lowest one's kinetic energy is 100% Cl, and the highest one's 100% Cl. With the field that a long polar wave brings, the highest frequency in any direction is 237 cm⁻¹, and that vibration's kinetic energy is 61% Cl and 39% Cd."]}, "run_times": {"this_calculation": ["Our DFT code, r²SCAN+D3 DFPT Γ-point phonons, permittivity and Born charges with their ground state (3 atoms, 196 k-points, 256-point k-mesh for the field's response in a reduced basis): 2.8 min on 4 vCPUs (AMD EPYC)."]}}